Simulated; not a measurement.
{"formula": "CsPbMn2Cl8", "space_group": "P-3", "property": "Bader charges", "method": {"name": "r²SCAN+U+rVV10 (U = 1.7 eV on Mn), with Bader's analysis of the density", "program": "our DFT code", "known_error": "In our tests on over 100 crystals, our DFT code's and VASP's mean charges of an element differed by 0.01 e in the median, and by about 0.3 e at most, in perchlorates, where our DFT code's match a calculation with all the electrons."}, "notes": ["Sites are numbered by element in the order of the structure's list, and are given only where an element's atoms differ by 0.05 e or more.", "A Bader charge is not an oxidation state: in a salt it's usually smaller, and in an alloy it also counts how the atoms share the space.", "Our own script averages the atoms' charges, and gives any maximum of the density on a bond between two like atoms of a non-metal or metalloid to those atoms.", "The values leave out spin–orbit coupling.", "The remaining notes are on the crystal's structure and ground state.", "In our tests on five chlorides and bromides, the gap in r²SCAN with a U was up to 1.5 eV too narrow.", "r²SCAN+U+rVV10 can choose the wrong magnetic order, or give one to a crystal that really has none."], "values": {"mean_charges_e": {"Cs": 0.89, "Pb": 1.45, "Mn": 1.43, "Cl": -0.65}, "charges_of_unlike_sites_e": {"Cl1": -0.7, "Cl2": -0.63}, "mean_basin_volumes_Å3": {"Cs": 38.1, "Pb": 20.9, "Mn": 13.7, "Cl": 32.3}}, "structure": {"cell": {"a": 6.492, "c": 9.451}, "sites": [["Cs", "1a", 0, 0, 0], ["Pb", "1b", 0, 0, 0.5], ["Mn", "2d", "1/3", "2/3", 0.2455], ["Cl", "2d", "1/3", "2/3", 0.0041], ["Cl", "6g", -0.0171, 0.3263, 0.3237]], "relaxed_in": "r²SCAN+U+rVV10 (U = 1.7 eV on Mn)", "starting_structure": "a calculated one from the Alexandria database"}, "ground_state": {"method": "r²SCAN+U+rVV10", "program": "our DFT code", "energy_above_hull_meV_per_atom": 108, "magnetic_order": "ferromagnetic"}, "run_times": {"this_property": ["Our DFT code, r²SCAN+U+rVV10 single point with Bader charges (12 atoms, 150 k-points, spin-polarised): 49 s on 16 vCPUs (Intel Xeon)."]}}